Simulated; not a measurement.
{"step": "SiH3N(CH3)2* → N(CH3)2* + SiH3*", "covered_by": "N(CH3)2*, 5 in the cell, or 4.0 a nm²", "face": "tetragonal WSi₂(112)", "about": "Part of a network of reactions for the thermal atomic layer deposition of WSi2 on itself. The slab was cut from the crystal at rev-vdW-DF2's lattice (a = 3.226, c = 7.858 Å), and is 8.4 Å thick, with its lowest 57% of atoms held and Si outermost. In rev-vdW-DF2 it had the lowest surface energy of 19 endings of 9 low-index faces that aren't polar, each in its smallest cell, at chemical potentials midway between those of the film's equilibria with its two neighbouring solids. In rev-vdW-DF2's tests of this slab with Cl, CO and an adatom, a finer k-mesh than the energies' moved an energy of adsorption by up to 0.005 eV (0.3%), a wider cell (where the site was the same) by 0.04 eV (2.4%), and more held layers by 0.09 eV (5.5%), where the percentages are of those energies' mean size. Its outer atoms shift off their symmetric places, in patterns that lie within 0.02 eV a cell of one another. The film is taken to be this form of the crystal, though it may grow in another, or be amorphous.", "method": "Plane-wave PAW DFT in our DFT code. rev-vdW-DF2 made the structures and vibrations, from starts that learned potentials proposed, and r²SCAN+rVV10, optB88-vdW and RPBE are single points on those structures. optB88-vdW is close kin to rev-vdW-DF2, so their agreement shows little. RPBE has no dispersion, so it binds large fragments too weakly, to the slab and to each other. A star marks what is adsorbed. Energies are electronic, with no zero-point energy unless they say so. PET-MAD ran with D3 dispersion. The slab is W24Si60, with its lowest 48 atoms held, in a cell of 1.24 nm² by 27.5 Å, with a dipole correction. Its k-mesh is 2×2 shifted for structures and 3×3 for energies, which are extrapolated from a Gaussian smearing of 0.2 eV. Each energy had a search for lower electronic states. rev-vdW-DF2's also tested for a magnet, and the other methods have spin only where it found one. In a bond or a structure the slab's atoms are marked (s) and the layer's (l), and z is from the slab's highest atom under the layer alone. Atoms count as bonded within 1.22 times the sum of their covalent radii plus 0.1 Å, and hollows of different stacking aren't told apart. Wavenumbers are with the slab held still, so by the reduced mass the stretch of a bond to one of its atoms is too low, by up to about half where that atom is much the lighter. The layer is held still too, so the stretch of a heavy atom's bond to one of its light atoms can be several times too low. The layer's copies are spectators, and whatever the equation names is added to them. Every structure has that same count, which stay whole on the slab but are arranged anew, and its energy is taken against the layer alone, as its own search arranged it, which needn't be the lowest way. What is added can squeeze the spectators into the rest of a small cell, which can cost more than on a wide face at this coverage. Only a metal atom that is added, bare or in a complex, may bond to spectators, and not if one of its ligands is their like. Any other bond to one counts as another species, and so as another step. Whether such a layer would form, or last at a process's temperature, isn't tested here. Each reactant and product is at its lowest found, in a cell of its own with the whole layer. But SiH3N(CH3)2* was sought by landing the free molecule, so a lower form may lie behind a barrier. A path may pass through such a form, and the values still count from the given one.", "the_layer_alone_in_rev-vdW-DF2": {"copies_by_their_bonds": {"N to 1 Si": 5}}, "search": "The learned potential PET-MAD began 18 scans and 40 guesses with the bonds half made, tried tops in 96 further arrangements of the spectators, and refined the lowest. DFT tried 2 of its lowest paths, and a lower one may exist. Moves between sites, of the spectators too, are taken to be faster than the step.", "known_errors": ["Against 15 barriers of small molecules on Ru, Rh, Ir and NiAl, derived from measurements (three are those of functionals that match molecular beams, one of them RPBE), the mean absolute error was 0.41 eV (46% of the mean size) in rev-vdW-DF2, 0.50 (55%) in r²SCAN+rVV10, 0.35 (39%) in optB88-vdW and 0.16 (18%) in RPBE. On average rev-vdW-DF2 put the 7 from the gas 0.56 eV (77%) too low, the 5 splittings on the surface 0.29 eV (31%) too low and the 3 recombinations 0.28 eV (22%) too high. In rev-vdW-DF2, 29 differences between them of over 0.2 eV (0.87 on average) were 58% off, and 86% had the right sign. So rev-vdW-DF2 missed our pass mark (0.2 eV and 25%, with differences under 50% off and 85% right in sign). RPBE met it. Trends between faces are barely tested. No measured case had a halogen, a precursor or a large ligand, or was on Mo or a silicide.", "That check is of clean faces. Among spectators only two values were checked, water's binding among O on Ru and CO's barrier to burning among O on Rh (with 0.44 of a layer, against the measured 0.5), and the mean absolute error was 0.18 eV (20% of the mean size) in rev-vdW-DF2, 0.33 (37%) in r²SCAN+rVV10, 0.18 (21%) in optB88-vdW and 0.27 (30%) in RPBE. These are too few for a pass.", "A lower arrangement may exist. A fragment that is no step's reactant has seldom had such a start.", "Of 161 random states and tops on covered faces, a search twice as long from another seed found one lower by over 0.1 eV for 29 (18%), by 1.12 eV at most, and only a higher one for 25. It found one for 1 of the 2 that had none.", "In 14 random cases with no spin in the narrower cells, VASP's r²SCAN+rVV10 gave the saddles' heights over their two ends within 0.008 eV of this program's on average (1.0% of their mean size), and 0.04 eV at worst."], "outcome": "On the lowest proposed path DFT couldn't converge this step's saddle, so the barrier is only an estimate, which may be too high or too low. The top is no stationary point: DFT relaxed it with its reacting coordinates held where PET-MAD's path was highest, and with springs on any other bond within the adsorbate that was about to part. ", "top_above_the_reactants_eV": {"clean": {"rev-vdW-DF2": 0.61, "r²SCAN+rVV10": 0.7, "optB88-vdW": 0.64, "RPBE": 0.63}}, "top_above_the_free_molecule_eV": {"clean": {"rev-vdW-DF2": -0.71, "r²SCAN+rVV10": -0.73, "optB88-vdW": -0.69, "RPBE": 0.39}}, "in_rev-vdW-DF2": {"apart": {"SiH3N(CH3)2*": "it lies clear of the slab", "SiH3*": "Si to 1 Si"}, "at_the_top": {"bonds_to_the_slab_Å": {"N5–Si(s)": [1.93], "Si10–Si(s)": [2.74, 2.84]}, "own_bonds_Å": {"C1–N5": 1.48, "N5–C6": 1.48, "N5–Si10": 1.97, "Si10–H11": 1.49, "Si10–H12": 1.51, "Si10–H13": 1.53}, "bader_charge_e": -0.42, "bader_charges_e": {"C1": 0.28, "N5": -1.48, "C6": 0.26, "Si10": 2.32}, "work_function_eV": {"the_layer_alone": 3.69, "with_it": 3.46}, "wavenumbers_cm-1": "55i 39 123 136 173 214 252 315 319 331 393 482 485 602 718 815 880 950 1014 1065 1083 1126 1144 1195 1379 1401 1428 1434 1445 1449 1925 2014 2184 2908 2912 2976 3003 3021 3101", "to_the_nearest_spectators_Å": ["H11–H(l) 1.83", "H2–H(l) 1.92", "H3–H(l) 1.98"]}}, "notes": ["SiH3N(CH3)2* is bound differently on the clean face (N to 1 Si), so the two faces' values are of unlike states.", "The two faces' tops are bound in unlike ways, so their difference includes a change of path.", "In RPBE the reactant lies above the free molecule at this structure, so barriers and rates from that state mean little there."], "doubts": ["Some of these results are doubtful; see the notes after them."], "notes_on_the_results": {"doubts": ["In rev-vdW-DF2 2 of 3 starts of SiH3* on the clean face didn't stay as they were. The lowest of those became SiH2* + H*, 0.44 eV below the given state, which may be short-lived."]}, "run_times": ["a search for a fragment's layers with the learned potential PET-MAD (165 atoms): 5,395 s on 16 vCPUs (AMD EPYC).", "anneals by molecular dynamics, and relaxations with a learned potential, and not DFT (129 atoms): 86 s on one shared H100.", "relaxations with a learned potential, and not DFT (129 atoms): 1 s on one shared H100.", "rev-vdW-DF2 relaxation of a slab in our DFT code, 5 runs (129 atoms): 134 to 363 s each on 16 vCPUs (AMD EPYC).", "rev-vdW-DF2 single point on a slab in our DFT code, with a search for lower electronic states, 4 runs (129 to 142 atoms): 40 to 405 s each on 16 vCPUs (AMD EPYC, Intel Xeon).", "a search for a fragment's poses with the learned potential PET-MAD (97 atoms): 691 s on 16 vCPUs (Intel Xeon).", "a search for a step's saddles with the learned potential PET-MAD, 2 runs (97 to 142 atoms): 1,802 to 6,113 s each on 16 vCPUs (AMD EPYC, Intel Xeon).", "a search for a fragment's poses among spectators with the learned potential PET-MAD (142 atoms): 1,154 s on 16 vCPUs (Intel Xeon).", "rev-vdW-DF2 search for a saddle and its ends in our DFT code, with the learned potential PET-MAD choosing the steps (142 atoms): 1,726 s on 16 vCPUs (AMD EPYC).", "r²SCAN+rVV10 single point on a slab in our DFT code, with a search for lower electronic states, 2 runs (129 to 142 atoms): 128 to 151 s each on 16 vCPUs (AMD EPYC).", "optB88-vdW single point on a slab in our DFT code, with a search for lower electronic states, 2 runs (129 to 142 atoms): 52 to 53 s each on 16 vCPUs (AMD EPYC).", "RPBE single point on a slab in our DFT code, with a search for lower electronic states, 2 runs (129 to 142 atoms): 35 to 56 s each on 16 vCPUs (AMD EPYC, Intel Xeon).", "rev-vdW-DF2 force constants of an adsorbate by finite differences in our DFT code, 3 runs (142 atoms): 423 to 667 s each on 16 vCPUs (AMD EPYC, Intel Xeon)."]}